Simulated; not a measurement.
{"formula": "Ca2GeO4", "space_group": "Pnma", "property": "point defect", "of": {"defect": "Ge vacancy"}, "method": {"name": "r²SCAN supercell at one k-point, searched from several starting structures in PBEsol, corrected for its size, and set against HSE06's band edges", "program": "VASP 6.6.1, with our DFT code for the band edges and the permittivity, and pydefect 0.10.1 for the correction", "known_error": "This sort of defect wasn't checked systematically, but donors' levels deeper than 0.1 eV were 0.4 eV from measured ones on average, and anion vacancies' 0.6 eV; formation energies were 0.5 eV off for Schottky and Frenkel pairs, nearly all in halides, and a like calculation of neutral oxygen vacancies was 0.8 eV off."}, "notes": ["Charges from +4 to −4 were calculated, in a supercell of 112 atoms whose images lie 12.5 Å apart. There, at one mean-value k-point, away from Γ, VASP relaxed 74 defect structures with PBEsol, and then, with r²SCAN, the best at each charge that the defect held. A relaxation stops, often at its first step in the second functional, once it is predicted to gain under 4 meV more in the first or 8 meV in the second, and that gain is counted. One that runs out of steps may have up to 50 meV left. The size correction (after Kumagai and Oba) uses a static permittivity of 7.6 to 8.1 by axis.", "Each charge's spin was chosen at a k-point that splits degenerate levels, and in PBEsol unless another came close there, so a higher one may be the true one. Only the nearest neighbours are listed, so longer bonds may be left out.", "The remaining notes are on the crystal's structure and ground state.", "The gap in r²SCAN is typically 20 to 30% too narrow, by our tests."], "caution": "Some of these results are doubtful; see the notes after them.", "values": {"stable_charges": null, "transition_levels": null, "formation_energy_with_fermi_level_at_valence_band_top_eV": null, "formation_energy_with_fermi_level_in_mid_gap_eV": null}, "structure": {"cell": {"a": 11.388, "b": 6.778, "c": 5.238}, "sites": [["Ca", "4a", 0, 0, 0], ["Ca", "4c", 0.2204, 0.25, 0.4922], ["Ge", "4c", 0.4039, 0.25, 0.9303], ["O", "4c", 0.0461, 0.25, 0.7124], ["O", "4c", 0.4072, 0.25, 0.2634], ["O", "8d", 0.1637, 0.5438, 0.2837]], "relaxed_in": "r²SCAN", "starting_structure": "a measured one from the Crystallography Open Database"}, "ground_state": {"method": "r²SCAN", "program": "our DFT code", "energy_above_hull_meV_per_atom": 0, "magnetic_order": "none"}, "notes_on_the_results": {"notes": ["The band edges are HSE06's, by our DFT code, 5.5 eV apart. Aligned by the mean electrostatic potential, HSE06's valence-band top lies 0.79 eV below r²SCAN's, and its conduction-band bottom 0.34 eV above r²SCAN's, whose gap is 4.33 eV with the supercell's settings. Unless it is said below, a deep level stays put while those edges move, so its depth changes by that edge's shift.", "The defect's levels aren't settled, since at a charge of −3 a run didn't finish or didn't settle.", "The study goes on without counting those runs of the defect, so none of the numbers below is settled. As the Fermi level rises through the gap, the defect's charge goes from +3 to +2, then +1, then 0, then −1, then −2, then −3, then −4. (+3/+2) lies 0.38 eV above the valence-band top and 5.08 eV below the conduction-band bottom. (+2/+1) lies 1.30 eV above the valence-band top and 4.16 eV below the conduction-band bottom. (+1/0) lies 2.28 eV above the valence-band top and 3.18 eV below the conduction-band bottom. (0/−1) lies 3.15 eV above the valence-band top and 2.31 eV below the conduction-band bottom. (−1/−2) lies 3.18 eV above the valence-band top and 2.28 eV below the conduction-band bottom. (−2/−3) isn't settled: it comes out 3.28 eV above the valence-band top and 2.18 eV below the conduction-band bottom, but would move towards the trapped hole's level by as much as that one is too deep. The crossing (−2/−4) doesn't depend on that, and lies 4.01 eV above the valence-band top. (−3/−4) lies 4.74 eV above the valence-band top and 0.72 eV below the conduction-band bottom: its hole traps itself on a single O (one with 3 Ca neighbours). That comes from the closed shell's own orbital, counted from the band edge, which avoids the self-interaction that spreads such a carrier. This level moves with that edge, so HSE06's shift is no part of its depth.", "At a charge of −4, its 4 nearest O (at first 1.74 to 1.78 Å away) move by 0.3 to 0.7 Å outwards. At a charge of −2, with two unpaired electrons and 79% of the atoms' spin on two O, its 4 nearest O (at first 1.74 to 1.78 Å away) move by 0.1 to 0.6 Å outwards. At a charge of −1, with one unpaired electron and 82% of the atoms' spin on two O, one O atom nearby moves 1.6 Å, into the empty site, and then has 1 O at 1.43 Å, while one other O atom moves 1.0 Å away from the site. At a charge of 0, one O atom nearby moves 1.9 Å, into the empty site, and then has 2 O at 1.47 Å, while one other O atom moves 1.1 Å away from the site. At a charge of +1, with one unpaired electron and 80% of the atoms' spin on two O, one O atom nearby moves 1.8 Å, into the empty site, and then has 2 O at 1.40 to 1.43 Å. At a charge of −3 the defect has the trapped hole. 87% of its orbital is on one O. The O's 3 bonds to Ca, of 2.11 to 2.26 Å, lengthen by between 0.12 and 0.15 Å. The O moves 0.18 Å relative to those neighbours.", "Formation energy, not settled: 5.33 eV with the Fermi level in mid-gap (1.37 eV at the valence-band top and −2.17 eV at the conduction-band bottom), under the conditions of growth that favour the defect most, with a chemical potential, counted from the element at 0 K, of −4.55 eV for Ge, in equilibrium with O₂ gas at 1000 K and 1 bar and solid CaO from the Materials Project. Under the conditions that favour it least, it costs 4.55 eV more. Where the energy is below zero, the defect would form until it had moved the Fermi level.", "At a charge of −1 the defect can capture a hole from the valence-band top, which frees 3.15 eV. Its luminescence isn't settled, since its levels aren't, so these numbers are only for information. The atoms then move, by 4.9 amu^½ Å in mass-weighted distance, and give 1.82 eV to phonons, so the emission peaks at 1.33 eV. Of that relaxation, 0.33 eV is the correction for the cell's size, mostly for the ions' polarisation beyond it. The motion and its forces are only those within the cell. By the forces that set off that motion, the phonons' mean energy is 33 meV, and so the Huang–Rhys factor is 55. That makes the band 0.58 eV wide at half its height in the cold, and 0.77 eV at 300 K. The two states' parabolas cross 0.24 eV up, which is the classical barrier to capture without light. Any error in HSE06's gap passes into these energies.", "At a charge of +4 at least one starting structure didn't settle, or rearranged the whole cell, and is left out. At a charge of −2 or above, the vacancy's holes can bond the anions around it in many ways. So further starting structures brought those anions together, or moved one towards the empty site. The most promising new structures, if any, were also relaxed in r²SCAN, and count where it finds them clearly lower. A still lower one isn't ruled out.", "The remaining notes are on the crystal's structure and ground state.", "Learned potentials relaxed some other structures of this formula and put them higher, and DFT didn't calculate them, so one may still be lower."]}, "run_times": {"this_property": ["Our DFT code, r²SCAN single point (28 atoms, 24 k-points): 15 s on 4 vCPUs (AMD EPYC).", "Our DFT code, HSE06 single point with band energies (28 atoms, 18 k-points, bands at 6 k-points): 3.6 min on 16 vCPUs (AMD EPYC).", "Our DFT code, r²SCAN single point with band energies (28 atoms, 64 k-points, bands at 4 k-points): 23 s on 16 vCPUs (AMD EPYC).", "Our DFT code, r²SCAN DFPT Γ-point phonons, permittivity and Born charges with their ground state (28 atoms, 24 k-points, further k-points of its own for the field's response): 71 s on 16 vCPUs (AMD EPYC).", "pydefect, finite-size charge corrections, 75 runs: 2 to 5 s each on 4 vCPUs, summing to 3.5 min.", "Its runs, timed or not, include those on the perfect crystal, and any on an element, but not those behind its hull of competing phases."]}}